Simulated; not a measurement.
{"formula": "HfNb2Ga2", "space_group": "P4/mbm", "property": "Bader charges", "method": {"name": "r²SCAN, with Bader's analysis of the density", "program": "our DFT code", "known_error": "In our tests on over 100 crystals, our DFT code's and VASP's mean charges of an element differed by 0.01 e in the median, and by about 0.3 e at most, in perchlorates, where our DFT code's match a calculation with all the electrons."}, "notes": ["A Bader charge is not an oxidation state: in a salt it's usually smaller, and in an alloy it also counts how the atoms share the space.", "Our own script averages the atoms' charges, and gives any maximum of the density on a bond between two like atoms of a non-metal or metalloid to those atoms.", "Electrons between the atoms, as in an electride, count as an atom's unless the density has a maximum there.", "The values leave out spin–orbit coupling."], "structure": {"cell": {"a": 7.059, "c": 3.493}, "sites": [["Hf", "2a", 0, 0, 0], ["Nb", "4h", 0.1743, 0.6743, 0.5], ["Ga", "4g", 0.3757, 0.8757, 0]], "relaxed_in": "r²SCAN", "starting_structure": "a calculated one from the Alexandria database"}, "values": {"mean_charges_e": {"Hf": 1.11, "Nb": 0.55, "Ga": -1.1}, "mean_basin_volumes_Å3": {"Hf": 16.3, "Nb": 17.5, "Ga": 17.9}}, "ground_state": {"method": "r²SCAN", "program": "our DFT code", "energy_above_hull_meV_per_atom": 21, "magnetic_order": "none"}, "run_times": {"this_property": ["Our DFT code, r²SCAN single point with Bader charges (10 atoms, 504 k-points): 34 s on 4 vCPUs (AMD EPYC)."]}}